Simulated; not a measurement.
{"formula": "Ba3P4", "space_group": "Fdd2", "property": "vacancy", "of": {"defect": "Ba vacancy", "site": ["Ba", "8a", 0, 0, 0], "charge": 0}, "method": {"name": "r²SCAN+rVV10 supercell, relaxed in a fixed cell", "program": "dft", "known_error": "In 25 pure metals the vacancy's energy was 0.3 eV from the measured one on average and up to 1.1 eV off, and five vacancies other than O's in compounds with a gap were 0.2 to 1.1 eV too low; no alloy or metallic compound was checked, and of magnetic compounds only two oxides, whose O vacancies were 0.3 and 0.9 eV too high."}, "notes": ["It is in a supercell of 70 atoms that repeats every 11.7 Å.", "In the compound the chemical potential of Ba is at most its element's, and wherever it is lower, the vacancy costs less by as much.", "This functional tends to spread holes that may really be localised, with a distortion and a deep level, and no starting structure was made to localise a single one.", "Only the neutral defect was calculated, though in a crystal with a gap a charged one may cost less.", "An element's sites are numbered in the order in which the structure lists them."], "caution": "The crystal's structure or ground state is in some doubt; see the notes after the results.", "structure": {"cell": {"a": 14.838, "b": 18.179, "c": 6.19}, "sites": [["Ba", "8a", 0, 0, 0], ["Ba", "16b", 0.0055, 0.1692, 0.4922], ["P", "16b", 0.0778, 0.4968, 0.0068], ["P", "16b", 0.097, 0.1729, 0.98]], "relaxed_in": "r²SCAN+rVV10", "starting_structure": "a measured one from the Crystallography Open Database"}, "values": {"formation_energy_with_its_atom_put_in_its_element_eV": 4.55, "the_same_with_no_atom_moved_eV": 4.82, "element_as": "bcc Ba (space group Im-3m)", "change_of_net_moment_muB": null}, "ground_state": {"method": "r²SCAN+rVV10", "program": "dft", "energy_above_hull_meV_per_atom": 0, "magnetic_order": "none"}, "notes_on_the_results": {"notes": ["Of the sites that DFT relaxed, the cheapest is Ba1.", "Relaxing moves the nearest atoms: 8 P by between 0.06 Å inwards and 0.09 Å outwards.", "It has no moment. A state with 1.5 μB lies 0.06 eV lower in this cell. It was set aside, since it lies higher once each has its estimated correction for band filling. That estimate is rough for such a vacancy, so its moment is unsure. The crystal's gap in r²SCAN+rVV10 is 0.65 eV, and the vacancy leaves 2.0 holes in the valence band or near it. Electrons or holes crowd the band of so small a cell, and an estimate of that, 0.21 eV, has been taken off the energy. Even so, the vacancy's energy can lie 0.5 eV from a lone one's.", "A learned potential (PET-OMat) gave DFT its first guesses, and found no other low minimum by pushing the atoms around this vacancy. Eight further starting structures for DFT had a new bond between two of the vacancy's anions. Those gave no clearly lower form. Also relaxed: Ba2 from its first guess, 0.01 eV higher, but 0.20 eV lower without our estimates for crowded bands (its largest move is P's 0.67 Å); Ba2 from a starting structure with bonded anions, 0.23 eV higher (its largest move is P's 1.88 Å and its shortest new contact is P–P at 2.18 Å); Ba1 from a starting structure with bonded anions, 0.28 eV higher (its largest move is P's 1.49 Å and its shortest new contact is P–P at 2.12 Å); Ba2 from a starting structure with bonded anions, 0.45 eV higher; Ba1 from a starting structure with bonded anions, 0.56 eV higher; Ba2 from a starting structure with bonded anions, 0.69 eV higher.", "The remaining notes are on the crystal's structure and ground state.", "At its size, the gap in r²SCAN+rVV10 is typically 20 to 40% too narrow, by our tests, and can be under half the real one."]}, "run_times": {"this_property": ["The learned potential PET-OMat, relaxations of a supercell with a vacancy (69 atoms, 2 defect positions): 63 s on 16 vCPUs (AMD EPYC).", "r²SCAN+rVV10 relaxation in a fixed cell, 15 runs (9 k-points): from 45 s (70 atoms, 5 steps) to 4.0 min (69 atoms, spin-polarised, 11 steps) on 16 vCPUs (AMD EPYC), summing to 31 min.", "r²SCAN+rVV10 single point, 27 runs: from 12 s (14 atoms, 160 k-points) to 1.7 min (69 atoms, 32 k-points) on 16 vCPUs (AMD EPYC), summing to 30 min.", "r²SCAN+rVV10 single point (14 atoms, 45 k-points): 13 s on 4 vCPUs (AMD EPYC).", "Together these used 17 vCPU-hours.", "Its runs, timed or not, include those on the perfect crystal, but not any shared ones behind its element's energy."]}}